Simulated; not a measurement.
{"formula": "Fr2TiTe3O12", "space_group": "R-3m", "property": "electric field gradients and quadrupole couplings", "method": {"name": "r²SCAN", "program": "dft", "known_error": "In our tests on 74 crystals, 83 quadrupole couplings of various elements lay typically 10% from the measured ones, and within 25% four times in five, though small ones can be far off."}, "notes": ["The gradients are for atoms at rest. Vzz is the tensor's principal value of largest size. A coupling is the size of eQVzz/h, for the isotope's tabulated quadrupole moment Q (Stone, IAEA, INDC(NDS)-0833, 2021). A site's number counts its element's sites in the structure's order.", "Spin–orbit coupling is left out, which can move the gradients at and beside Te. In our tests it moved some heavy elements' by next to nothing, and Bi's in Bi₂Se₃ by over half.", "We haven't compared a gradient at Fr with measurement, so the known error doesn't cover it.", "The remaining notes are on the crystal's structure and ground state.", "Nearly all the compounds of Fr from which the hull is built are copies of like elements' compounds, so a missing competing phase is likelier than usual.", "The gap in r²SCAN is typically 20 to 30% too narrow, by our tests."], "structure": {"cell": {"a": 7.235, "c": 17.636}, "sites": [["Fr", "6c", 0, 0, 0.3709], ["Ti", "3a", 0, 0, 0], ["Te", "9d", 0.5, 0, 0.5], ["O", "18h", 0.1269, 0.8731, 0.9358], ["O", "18h", 0.1298, 0.8702, 0.1917]], "relaxed_in": "r²SCAN", "starting_structure": "a guess, made by putting other elements into another crystal's structure, with its cell estimated from like compounds, by learned potentials and a fit to DFT's volumes"}, "values": {"sites": {"Fr": {"Vzz_1e21_V_per_m2": -0.31, "asymmetry": 0.0}, "Ti": {"Vzz_1e21_V_per_m2": -2.2, "asymmetry": 0.0, "Vzz_axis": "along c", "isotope": "49Ti", "quadrupole_coupling_size_MHz": 13.1, "highest_NQR_line_MHz": 2.81}, "Te": {"Vzz_1e21_V_per_m2": -18.2, "asymmetry": 0.27}, "O1": {"Vzz_1e21_V_per_m2": 13.4, "asymmetry": 0.09, "isotope": "17O", "quadrupole_coupling_size_MHz": 8.3, "highest_NQR_line_MHz": 2.49}, "O2": {"Vzz_1e21_V_per_m2": 14.4, "asymmetry": 0.51, "isotope": "17O", "quadrupole_coupling_size_MHz": 8.92, "highest_NQR_line_MHz": 2.56}}}, "ground_state": {"method": "r²SCAN", "program": "dft", "energy_above_hull_meV_per_atom": 0, "magnetic_order": "none"}, "run_times": {"this_property": ["r²SCAN single point with electric field gradients (18 atoms, 5×5×5 k-mesh): 19 s on 4 vCPUs (Intel Xeon)."]}}